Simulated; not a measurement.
{"formula": "Zr6IrZn3", "space_group": "P2_1/m", "property": "Bader charges", "method": {"name": "r²SCAN, with Bader's analysis of the density", "program": "our DFT code", "known_error": "In our tests on over 100 crystals, our DFT code's and VASP's mean charges of an element differed by 0.01 e in the median, and by about 0.3 e at most, in perchlorates, where our DFT code's match a calculation with all the electrons."}, "notes": ["Sites are numbered by element in the order of the structure's list, and are given only where an element's atoms differ by 0.05 e or more.", "A Bader charge is not an oxidation state: in a salt it's usually smaller, and in an alloy it also counts how the atoms share the space.", "Our own script averages the atoms' charges, and gives any maximum of the density on a bond between two like atoms of a non-metal or metalloid to those atoms.", "Electrons between the atoms, as in an electride, count as an atom's unless the density has a maximum there.", "The values leave out spin–orbit coupling."], "caution": "The crystal's structure or ground state is in some doubt; see the notes after the results.", "values": {"mean_charges_e": {"Zr": 0.96, "Ir": -2.35, "Zn": -1.14}, "charges_of_unlike_sites_e": {"Zr1": 0.99, "Zr2": 1.31, "Zr3": 0.35, "Zr4": 0.85, "Zr5": 1.2, "Zr6": 1.08, "Zn1": -1.23, "Zn2": -1.06, "Zn3": -1.14}, "mean_basin_volumes_Å3": {"Zr": 17.1, "Ir": 27.0, "Zn": 20.6}}, "structure": {"cell": {"a": 8.192, "b": 4.809, "c": 10.167, "beta": 106.91}, "sites": [["Zr", "2e", 0.0446, 0.25, 0.4088], ["Zr", "2e", 0.2569, 0.25, 0.9927], ["Zr", "2e", 0.3699, 0.25, 0.3227], ["Zr", "2e", 0.4146, 0.25, 0.625], ["Zr", "2e", 0.6615, 0.25, 0.1954], ["Zr", "2e", 0.8356, 0.25, 0.8213], ["Ir", "2e", 0.5493, 0.25, 0.9051], ["Zn", "2e", 0.1058, 0.25, 0.7024], ["Zn", "2e", 0.7317, 0.25, 0.5222], ["Zn", "2e", 0.978, 0.25, 0.1181]], "relaxed_in": "r²SCAN", "starting_structure": "a calculated one from the Alexandria database"}, "ground_state": {"method": "r²SCAN", "program": "our DFT code", "energy_above_hull_meV_per_atom": 89, "magnetic_order": "antiferromagnetic", "kind_of_order_is_decided_in_this_method": false}, "notes_on_the_results": {"notes": ["The remaining notes are on the crystal's structure and ground state.", "The magnetic order is undecided, since the lowest states are too close to rank with confidence. Only some starts reach its moments, and DFT often gives such a metal moments that the real one lacks, so this one's may not be real."]}, "run_times": {"this_property": ["Our DFT code, r²SCAN single point with Bader charges (40 atoms, 120 k-points, spin-polarised): 11 min on 16 vCPUs (Intel Xeon)."]}}